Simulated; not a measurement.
{"formula": "C9H11FN6O2", "space_group": "P-1", "property": "relaxed structure and formation energy", "method": {"name": "r²SCAN+rVV10", "program": "dft", "known_error": "On molecular and organic crystals with hydrogen in our tests, none with a Hubbard U, it put 14 formation energies 0.1 eV per atom below their measured enthalpies, and made volumes 5% too small, on average. Its competing phases and elements may have used any of our builds. Put on one zero, their energies agreed within 0.13 meV per atom in nine of ten, but about one magnetic run in fifty ended in another state."}, "notes": ["The hull is built from a list of measured and predicted phases of these elements, in the same method. Most of those were relaxed by a learned potential and then loosely by DFT, which in a few left the potential's cell as it was.", "The formation energy leaves out zero-point energy, which matters with so much hydrogen, and in our tests those of compounds rich in N–H bonds lay 0.06 to 0.19 eV per atom below their measured enthalpies.", "The cohesive energy is relative to free atoms, and not to free molecules.", "An organic compound can lie far above the hull and still keep, since its bonds change only over high barriers.", "The groups are judged by their atoms' distances, and leave out bonds to metals.", "A label such as C1 counts that element's sites, in the structure's order.", "The formation energy is relative to graphite, H₂ molecules, O₂ molecules, N₂ molecules and F₂ molecules.", "Our list of phases has no other structure of this formula, so none was compared.", "In a crystal of molecules, the gap in r²SCAN+rVV10 was typically 35 to 45% narrower than by G₀W₀ in our tests."], "values": {"formation_energy_eV_per_atom": -0.348, "energy_above_hull_meV_per_atom": 151, "cohesive_energy_eV_per_atom": 4.85, "band_gap_eV": 3.4, "gap_is_direct": true, "least_direct_gap_eV": 3.4, "density_g_per_cm3": 1.61, "volume_Å3_per_atom": 9.07, "magnetic_order": "none", "covalent_groups_of_non_metals_per_formula_unit": {"C4H4FN3O": 1, "C5H7N3O": 1}, "dimensions_of_bonding": 0, "is_polar": false, "nearest_neighbours_Å": {"H–N": 1.02, "C–H": 1.08, "C–O": 1.25, "C–N": 1.32, "C–C": 1.35, "C–F": 1.35}, "neighbours": {"C1": "2 C at 1.35 and 1.42 Å and 1 F at 1.35 Å", "C2": "2 N at 1.32 and 1.34 Å and 1 C at 1.42 Å", "C3": "3 N (1 at 1.33, 1 at 1.34 and 1 at 1.36 Å)", "C4": "1 H at 1.08 Å, 1 C at 1.35 Å and 1 N at 1.36 Å (C–C–N 119°)", "C5": "1 O at 1.26 Å and 2 N at 1.35 and 1.38 Å", "C6": "1 O at 1.25 Å, 1 N at 1.38 Å and 1 C at 1.42 Å", "C7": "1 N at 1.35 Å and 2 C at 1.37 and 1.49 Å", "C8": "1 H at 1.08 Å and 2 C at 1.37 and 1.42 Å (C–C–C 119°)", "C9": "3 H at 1.09 Å and 1 C at 1.49 Å", "H1": "1 N at 1.04 Å, facing 1 N at 1.84 Å (N–H···N 178°)", "H2": "1 N at 1.02 Å, facing 1 N at 2.01 Å (N–H···N 171°)", "H3, H5 and H7": "1 N at 1.02 to 1.03 Å, facing 1 O at 1.76 to 1.96 Å (N–H···O 151 to 179°)", "H4, H6, H8, H9 and H11": "1 C at 1.08 to 1.09 Å", "H10": "1 N at 1.04 Å, facing 1 O at 1.69 Å (N–H···O 173°)", "O1 and O2": "1 C at 1.25 to 1.26 Å", "N1 and N4": "2 C at 1.33 to 1.35 Å (117 to 121° apart)", "N2 and N5": "2 H at 1.02 to 1.03 Å (119 to 122° apart) and 1 C at 1.32 to 1.34 Å", "N3 and N6": "1 H at 1.04 Å and 2 C at 1.36 to 1.38 Å (C–N–C 122 to 123°)", "F": "1 C at 1.35 Å"}, "lowest_mixture_of_other_formulas": [{"formula": "NH4CH2O2N", "space_group": "Ibam", "share_of_atoms": 0.379, "formation_energy_eV_per_atom": -0.731, "structure_is_from": "the Materials Project"}, {"formula": "C", "share_of_atoms": 0.259}, {"formula": "NH4F", "space_group": "P-43m", "share_of_atoms": 0.207, "formation_energy_eV_per_atom": -0.962, "structure_is_from": "our own calculations"}, {"formula": "C3H6N6", "space_group": "P2_1/c", "share_of_atoms": 0.086, "formation_energy_eV_per_atom": -0.23}, {"formula": "N2", "space_group": "P4_2/mnm", "share_of_atoms": 0.069, "formation_energy_eV_per_atom": -0.047, "structure_is_from": "the Materials Project"}], "energy_above_that_mixture_meV_per_atom": 151}, "structure": {"cell": {"a": 4.336, "b": 10.149, "c": 12.439, "alpha": 76.25, "beta": 88.43, "gamma": 81.62}, "sites": [["C", "2i", 0.0156, 0.2048, 0.1585], ["C", "2i", 0.066, 0.8078, 0.9483], ["C", "2i", 0.0882, 0.6466, 0.3474], ["C", "2i", 0.1934, 0.2999, 0.1673], ["C", "2i", 0.2292, 0.3643, 0.9702], ["C", "2i", 0.3328, 0.842, 0.2586], ["C", "2i", 0.3608, 0.745, 0.4547], ["C", "2i", 0.4331, 0.8442, 0.3654], ["C", "2i", 0.4754, 0.7374, 0.5682], ["H", "2i", 0.0779, 0.7352, 0.178], ["H", "2i", 0.1421, 0.5136, 0.5933], ["H", "2i", 0.1803, 0.4441, 0.7393], ["H", "2i", 0.2576, 0.3178, 0.2454], ["H", "2i", 0.3024, 0.9042, 0.037], ["H", "2i", 0.2812, 0.7361, 0.6261], ["H", "2i", 0.3393, 0.9582, 0.8918], ["H", "2i", 0.3651, 0.3582, 0.4044], ["H", "2i", 0.4023, 0.1767, 0.4296], ["H", "2i", 0.4356, 0.4523, 0.0828], ["H", "2i", 0.4254, 0.0791, 0.6268], ["O", "2i", 0.3387, 0.4386, 0.8866], ["O", "2i", 0.3927, 0.9216, 0.17], ["N", "2i", 0.0436, 0.2721, 0.9612], ["N", "2i", 0.0801, 0.4495, 0.6648], ["N", "2i", 0.1545, 0.7405, 0.2555], ["N", "2i", 0.1898, 0.6459, 0.4475], ["N", "2i", 0.2524, 0.8958, 0.9588], ["N", "2i", 0.2986, 0.3791, 0.0739], ["F", "2i", 0.0956, 0.8772, 0.7519]], "relaxed_in": "r²SCAN+rVV10", "before_relaxation": {"source": "a measured one from the Crystallography Open Database", "space_group": "P-1", "cell": {"a": 4.528, "b": 10.149, "c": 12.626, "alpha": 75.97, "beta": 89.78, "gamma": 82.92}, "sites": [["C", "2i", 0.0095, 0.2089, 0.1584], ["C", "2i", 0.0685, 0.807, 0.9479], ["C", "2i", 0.0925, 0.6483, 0.3469], ["C", "2i", 0.1874, 0.3026, 0.1667], ["C", "2i", 0.2269, 0.3637, 0.9719], ["C", "2i", 0.3347, 0.8433, 0.2566], ["C", "2i", 0.3686, 0.7476, 0.4511], ["C", "2i", 0.4394, 0.8449, 0.3628], ["C", "2i", 0.4858, 0.741, 0.5642], ["H", "2i", 0.086, 0.736, 0.187], ["H", "2i", 0.119, 0.518, 0.6], ["H", "2i", 0.151, 0.44, 0.73], ["H", "2i", 0.238, 0.3149, 0.2363], ["H", "2i", 0.289, 0.901, 0.026], ["H", "2i", 0.3184, 0.7496, 0.6125], ["H", "2i", 0.326, 0.956, 0.899], ["H", "2i", 0.3904, 0.3469, 0.4076], ["H", "2i", 0.3946, 0.1841, 0.4389], ["H", "2i", 0.402, 0.444, 0.081], ["H", "2i", 0.443, 0.0871, 0.6281], ["O", "2i", 0.3348, 0.4365, 0.8894], ["O", "2i", 0.3906, 0.9225, 0.1688], ["N", "2i", 0.0424, 0.2708, 0.9626], ["N", "2i", 0.0762, 0.4481, 0.6646], ["N", "2i", 0.1565, 0.7413, 0.255], ["N", "2i", 0.1949, 0.6479, 0.4462], ["N", "2i", 0.2516, 0.895, 0.9577], ["N", "2i", 0.2944, 0.3797, 0.0746], ["F", "2i", 0.1035, 0.8717, 0.7532]]}}, "measured": ["Measured at 173 K: a = 4.528 Å, b = 10.149 Å, c = 12.626 Å, α = 75.97°, β = 89.78° and γ = 82.92° (Tutughamiarso and Egert, Acta Crystallographica B, 2012; COD 2105169). The relaxed volume is 5.8% smaller. In the measured cell, the relaxed fractional coordinates put every atom but H within 0.08 Å of its measured place, and every H within 0.27 Å. A measured place of H is often rough, above all where it was found with X-rays, which hardly see H and put it too near the atom that it is bonded to."], "notes_on_the_results": {"notes": ["DFT reaches this structure both by itself and after a learned potential has taken the relaxation's first steps. No distortion of lower symmetry was looked for, except any that an order of spins or orbitals brings, so the crystal may be unstable against one.", "Its volume ends 6% smaller than in the measured structure from which it began. The calculation leaves out thermal and zero-point expansion.", "The strongest bonds, judged by their lengths, form separate C₅H₇ON₃ and C₄H₄ON₃F groups, and the shortest contact between those is H–O at 1.69 Å. That joins two of one kind of part, and not parts of different kinds. Between atoms other than H it is O–N at 2.73 Å.", "The NH₄F in the mixture lies 11 meV per atom below a measured form, which is in space group P6_3mc (COD 2107259).", "No moments survive from a start with parallel spins.", "The band gap is direct, at the zone-boundary point k = (0.5, 0, 0). The valence bands are as high at a point near k = (0.5, 0.25, 0.33), to within 0.01 eV. Here k is in the reciprocal axes of the conventional cell."]}, "run_times": {"relaxation_and_ground_state": ["The learned potential PET-MAD, first guess at the structure, which DFT may not use (58 atoms): 55 s on 4 vCPUs (AMD EPYC).", "r²SCAN+rVV10 single point, 2 runs (58 atoms, 16 k-points, spin-polarised): 12 to 13 s each on 16 vCPUs (AMD EPYC).", "r²SCAN+rVV10 relaxation, 4 runs (58 atoms): from 7 s (20 k-points, 2 steps) to 34 s (16 k-points, 16 steps) on 16 vCPUs (AMD EPYC), summing to 93 s.", "r²SCAN+rVV10 single point with band energies, 2 runs (58 atoms, 20 k-points): 23 s (bands at 106 k-points) and 25 s (bands at 46 k-points) on 16 vCPUs.", "Together these used 48 vCPU-minutes."]}}